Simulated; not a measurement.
{"material": "amorphous Al₃₄La₂₆Hf₂₅Lu₁₅ oxide", "family": "amorphous high-κ oxides", "design": {"base": "Al", "second": "Lu", "second_percent": 15, "third": "Hf", "third_percent": 25, "fourth": "La", "fourth_percent": 26, "nitrogen": 0}, "nominal_atomic_percent": {"Al": 12.95, "Hf": 9.52, "La": 9.9, "Lu": 5.71, "O": 61.9}, "method": "The learned potential PET-MAD-S 1.6 cooled 6 melts of about 99 atoms (starting temperature 3900 to 4400 K) at 87 to 97 K/ps, with its pressure corrected to DFT's, to 45% of their starting temperature, and then to 300 K in a few ps. r²SCAN+rVV10 then relaxed each glass's atoms and volume at 0 K. Springs kept the hot anions from pairing. So fast a quench leaves more disorder than a real glass has, and the composition may really crystallise or unmix. VASP then calculated the cells in r²SCAN+rVV10 at one k-point, without spin. A cell counts as relaxed if no force is over 0.15 eV/Å. A learned potential proposes how the ions follow a strain or a field, and directions in which it slides are pinned. That can leave one cell's modulus a fifth too high. The moduli are Voigt's averages, an upper bound. Neighbours are counted within 1.32 times the cation's usual distance to its three nearest anions, and their means are over the cations. The mean bond length averages each kind of bond's median. The formation energy is from the elements' crystals and molecules, whose runs had their own cutoff and k-meshes, with no correction. The electrons' responses are plain r²SCAN's. The spectrum is of independent electrons on a finer mesh, with the empty bands raised by HSE06's shift. Tauc's line is fitted where α is 30,000 to 200,000 per cm, and no gap is given where it ends well below the cells' lowest transitions. The index is at 633 nm, from ε∞ in a finite field, with that spectrum's dispersion.", "check_against_measurements": {"summary": "Against measurements on dense films and bulk glasses of oxides and oxynitrides, this method's mean error, and its root-mean-square error in a change, were: density 1% low and 5% (45 cases); Young's modulus 18% low and 21% (29 cases); index 1% high and 3% (34 cases); dielectric constant κ 3% low and 37% (76 cases); Tauc gap 13% low and 23% (31 cases, and 1 with no value). Over amorphous materials of all sorts, they were 1% high and 2% for 50 bond lengths, and 1% high and 13% for 53 coordination numbers. No formation energy or thermal conductivity was compared.", "properties": {"density": {"bar": "met", "least_change_taken_as_resolved": "12%"}, "Young's modulus": {"bar": "missed, with an error in a change of 21% (23% among films), against a bar of 11% and 64% for predicting no change", "least_change_taken_as_resolved": "26%"}, "refractive index": {"bar": "missed, with an error in a change of 4.1% among films, against a bar of 3.5% and 19% for predicting no change", "least_change_taken_as_resolved": "7%"}, "dielectric constant κ": {"bar": "missed, with an error in a change of 37% (45% among films), against a bar of 15% and 90% for predicting no change", "least_change_taken_as_resolved": "57%"}, "Tauc gap": {"bar": "missed, with an error in a change of 23%, against a bar of 9% and 39% for predicting no change", "least_change_taken_as_resolved": "26%"}, "mean bond length": {"bar": "missed, with an error in a change of 2.7% among films, against a bar of 2% and 22% for predicting no change", "least_change_taken_as_resolved": "4%"}, "mean coordination number": {"bar": "missed, with an error in a change of 13% (15% among films), against a bar of 10% and 69% for predicting no change", "least_change_taken_as_resolved": "17%"}}}, "density_g_per_cm3": {"mean": 6.726, "standard_error": 0.057, "cells": 6}, "youngs_modulus_gpa": {"mean": 116.482, "standard_error": 4.706, "cells": 6}, "refractive_index": {"mean": 1.936, "standard_error": 0.007, "cells": 4}, "static_dielectric_constant": {"mean": 16.452, "standard_error": 0.479, "cells": 4}, "tauc_gap_ev": {"mean": 5.546, "standard_error": 0.04, "cells": 4}, "mean_coordination": {"mean": 5.815, "standard_error": 0.059, "cells": 6}, "mean_bond_length_angstrom": {"mean": 2.176, "standard_error": 0.005, "cells": 6}, "formation_energy_ev_per_atom": {"mean": -3.591, "standard_error": 0.007, "cells": 6}, "reuss_lower_bound_on_youngs_modulus_gpa": 105.822, "neighbours": {"Al": {"O": {"number": 4.377, "median_distance_angstrom": 1.787}}, "Hf": {"O": {"number": 5.877, "median_distance_angstrom": 2.076}}, "La": {"O": {"number": 7.288, "median_distance_angstrom": 2.517}}, "Lu": {"O": {"number": 6.412, "median_distance_angstrom": 2.257}}, "O": {"Al": {"number": 0.913, "median_distance_angstrom": 1.787}, "Hf": {"number": 0.908, "median_distance_angstrom": 2.076}, "La": {"number": 1.165, "median_distance_angstrom": 2.517}, "Lu": {"number": 0.591, "median_distance_angstrom": 2.257}}}, "spectrum": {"note": "Near and below the gap it includes the defect states that so fast a quench leaves.", "photon_energy_ev": [4.5, 5.0, 5.5, 6.0, 6.5, 7.0, 7.5, 8.0, 8.5], "epsilon_2": [0.0, 0.001, 0.045, 0.227, 0.795, 1.927, 2.926, 3.487, 4.009]}, "notes_on_the_results": {"remarks": ["HSE06's highest filled and lowest empty levels at Γ, which may be a defect's, lie 5.31, 5.19, 4.99, 5.15 eV apart in the cells. It puts the six levels on each side of the gap 1.19 eV further apart, on average, than r²SCAN does.", "Tauc's line is fitted to the cells' mean r²SCAN spectrum of independent electrons, raised by that much, where α is 30,000 to 200,000 cm⁻¹. α first reaches 10,000 cm⁻¹ at 5.65 eV and 100,000 cm⁻¹ at 6.50 eV.", "The cells' own indices are 1.934, 1.925, 1.931, 1.956, and those cells' mean density is 6.687 g/cm³."]}, "run_times": ["melt and quench on the learned potential PET-MAD-S 1.6 (with VASP's single points, to correct its pressure), 6 runs (97 to 102 atoms): 5,426 to 6,473 s each on 4 vCPUs (AMD EPYC).", "r²SCAN+rVV10 relaxation in VASP, 6 runs (97 to 102 atoms): 920 to 6,415 s each on 16 vCPUs (AMD EPYC, Intel Xeon).", "r²SCAN response to a field in VASP, 4 runs (97 to 102 atoms): 1,838 to 2,781 s each on 16 vCPUs (AMD EPYC, Intel Xeon).", "r²SCAN+rVV10 force constants in VASP, 4 runs (97 to 102 atoms): 1,444 to 3,724 s each on 16 vCPUs (AMD EPYC).", "r²SCAN+rVV10 elastic constants in VASP, 6 runs (97 to 102 atoms): 2,029 to 3,920 s each on 16 vCPUs (AMD EPYC, Intel Xeon).", "HSE06 levels in VASP, 4 runs (97 to 102 atoms): 193 to 536 s each on 16 vCPUs (AMD EPYC).", "r²SCAN optical spectrum in VASP, 4 runs (97 to 102 atoms): 761 to 1,606 s each on 16 vCPUs (AMD EPYC)."]}